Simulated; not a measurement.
{"formula": "Cu2CdSnS4", "space_group": "Pmn2_1", "property": "point defect", "of": {"defect": "Li on Cd's site"}, "method": {"name": "r²SCAN supercell at one k-point, searched from several starting structures in PBEsol, corrected for its size, and set against HSE06's band edges", "program": "VASP 6.6.1, with our DFT code for the band edges and the permittivity, and pydefect 0.10.1 for the correction", "known_error": "Twenty-four acceptors' levels were 0.26 eV from measured ones on average, and mostly too deep; formation energies were 0.5 eV off for Schottky and Frenkel pairs, nearly all in halides, and a like calculation of neutral oxygen vacancies was 0.8 eV off."}, "notes": ["Charges from +1 to −1 were calculated, in a supercell of 64 atoms whose images lie 12.2 Å apart. There, at one mean-value k-point, away from Γ, VASP relaxed eight defect structures with PBEsol, and then, with r²SCAN, the best at each charge that the defect held. A relaxation stops, often at its first step in the second functional, once it is predicted to gain under 4 meV more in the first or 8 meV in the second, and that gain is counted. One that runs out of steps may have up to 50 meV left. The size correction (after Kumagai and Oba) uses a static permittivity of 10.8 to 11.8 by axis, from our DFT code's perturbation theory with r²SCAN. That functional gives this crystal a direct gap of only 0.33 eV, so the permittivity is a rough one, from a coarse k-mesh that avoids the points of high symmetry.", "Only the nearest neighbours are listed, so longer bonds may be left out.", "The remaining notes are on the crystal's structure and ground state.", "r²SCAN puts Cu's and Ag's filled d levels too high, so such a compound's gap is typically 0.6 to 1.1 eV too narrow, and can close."], "caution": "Some of these results are doubtful; see the notes after them.", "values": {"host_band_gap_eV": 1.13, "stable_charges": [0, -1], "transition_levels": [{"charges": "0/-1", "above_valence_band_eV": 0.07, "below_conduction_band_eV": 1.06, "kind": "shallow acceptor"}], "formation_energy_with_fermi_level_at_valence_band_top_eV": {"0": 0.78, "-1": 0.85}, "formation_energy_with_fermi_level_in_mid_gap_eV": 0.29, "growth_for_these_energies": {"favours_the_defect": "most", "chemical_potentials_from_elements_at_0_K_eV": {"Li": -2.22, "Cd": -1.08}, "in_equilibrium_with": ["the phases into which the crystal would decompose, in its place", "solid CdS from the Materials Project", "solid SnS from the Materials Project", "solid Li₂CdSnS₄ from the Materials Project"]}}, "structure": {"cell": {"a": 7.853, "b": 6.719, "c": 6.43}, "sites": [["Cu", "4b", 0.2504, 0.1677, 0], ["Cd", "2a", 0, 0.3335, 0.5015], ["Sn", "2a", 0, 0.6737, 0.9994], ["S", "2a", 0, 0.3235, 0.8981], ["S", "2a", 0, 0.6951, 0.3787], ["S", "4b", 0.257, 0.1477, 0.3573]], "relaxed_in": "r²SCAN", "starting_structure": "a guess, made by putting other elements into a known structure and scaling its cell"}, "ground_state": {"method": "r²SCAN", "program": "our DFT code", "energy_above_hull_meV_per_atom": 9, "magnetic_order": "none"}, "notes_on_the_results": {"notes": ["Aligned by the mean electrostatic potential, HSE06's valence-band top lies 0.66 eV below r²SCAN's, and its conduction-band bottom 0.13 eV above r²SCAN's, whose gap is 0.34 eV with the supercell's settings. These values leave out spin–orbit coupling, which narrows the ground state's gap by 0.02 eV. Unless it is said below, a deep level stays put while those edges move, so its depth changes by that edge's shift.", "The level (0/−1) is shallow: no deeper state of its hole was found by a search that began in PBEsol, and a hydrogen-like model with a calculated band mass of 0.66 free-electron masses binds it by roughly 0.072 eV.", "At a charge of −1, it has 4 S at 2.47 Å, where Cd had 4 S at 2.55 Å.", "These energies put the crystal 9 meV per atom above its competing phases of other formulas, which is within the functional's error, so it is taken as level with them, which narrows the chemical potentials' range or fixes them.", "With the Fermi level less than 0.28 eV below the conduction-band bottom its energy is below zero, so it would form until it had pushed the Fermi level back.", "Another form of this crystal is 3 meV per atom lower, so this one may be unstable to a distortion that this supercell can't hold."]}, "run_times": {"this_property": ["Our DFT code, r²SCAN single point (16 atoms, 36 k-points): 21 s on 4 vCPUs (Intel Xeon).", "Our DFT code, HSE06 single point with band energies (16 atoms, 54 k-points, bands at 1 k-point): 5.2 min on 16 vCPUs (Intel Xeon).", "Our DFT code, r²SCAN single point with band energies (16 atoms, 64 k-points, bands at 4 k-points): 25 s on 4 vCPUs (Intel Xeon).", "Our DFT code, r²SCAN DFPT permittivity and Born charges with their ground state (16 atoms, 36 k-points): 6.5 min on 16 vCPUs (Intel Xeon).", "Our DFT code, r²SCAN DFPT Γ-point phonons with their ground state (16 atoms, 36 k-points): 57 min on 16 vCPUs (Intel Xeon).", "pydefect, finite-size charge corrections, 7 runs: 2 s each on 4 vCPUs (AMD EPYC), summing to 14 s.", "Its runs, timed or not, include those on the perfect crystal, and any on an element, but not those behind its hull of competing phases."]}}